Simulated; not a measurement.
{"formula": "TiPd4Au", "space_group": "Cmme", "property": "Mössbauer parameters", "of": {"nucleus": "197Au"}, "method": {"name": "r²SCAN", "program": "dft", "known_error": "Those of linear gold(I) were 11 to 38% too small, and those of square-planar gold(III) up to 1.9 mm/s off, most of all where the measured one is near zero."}, "notes": ["Spin–orbit coupling is left out, which can move the gradients at and beside Au. In our tests it moved some heavy elements' by next to nothing, and Bi's in Bi₂Se₃ by over half.", "The line was fitted to shifts from −1.47 to +2.45 mm/s, so one outside that range may be further off."], "values": {"sites": {"Au": {"isomer_shift_mm_per_s": null, "quadrupole_splitting_mm_per_s": -1.91, "Vzz_1e21_V_per_m2": -17.2, "asymmetry": 0.55, "Vzz_axis": "along b"}}}, "structure": {"cell": {"a": 5.625, "b": 7.82, "c": 8.337}, "sites": [["Ti", "4g", 0, 0.25, 0.1777], ["Pd", "4a", 0.25, 0, 0], ["Pd", "4g", 0, 0.25, 0.4926], ["Pd", "8l", 0.25, 0, 0.3316], ["Au", "4g", 0, 0.25, 0.8347]], "relaxed_in": "r²SCAN", "starting_structure": "a calculated one from the Alexandria database"}, "ground_state": {"method": "r²SCAN", "program": "dft", "energy_above_hull_meV_per_atom": 50, "magnetic_order": "none"}, "notes_on_the_results": {"notes": ["The parameters are for atoms at rest. Velocities are for the γ ray of 77.3 keV. The splitting has the sign of eQVzz, for the ground level's tabulated quadrupole moment Q of +547 mb (Stone, IAEA, INDC(NDS)-0833, 2021).", "At Au the isomer shift comes out as +3.01 mm/s.", "By Löwdin's projections in the DFT code, Au's d orbitals hold 9.64 electrons, and dxy + dx²−y² − (dxz + dyz)/2 − dz² is −0.03, with z along the axis of Vzz. These counts move charge from anions to cations, so they compare only between sites with like neighbours, and to about 0.03 electron. A positive imbalance makes Vzz more positive, but uneven p orbitals, which aren't counted, often outweigh it.", "The isomer shift is against a source in Pt, from the density at the nucleus by a straight line that is fitted to the measured shifts of 12 sites. It misses those by nearly a fifth of their range, so the shift isn't given as a value."]}, "run_times": {"this_property": ["r²SCAN single point with electric field gradients (12 atoms, 960 k-points): 72 s on 4 vCPUs (Intel Xeon).", "r²SCAN single point with electric field gradients on a coarser k-mesh as a check (12 atoms, 500 k-points): 44 s on 4 vCPUs (Intel Xeon).", "r²SCAN single point (12 atoms, 500 k-points): 11 s on 16 vCPUs (AMD EPYC).", "Together these used 11 vCPU-minutes."]}}